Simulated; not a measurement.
{"series": "Films of LiPtGa2 (space group Fm-3m) with diffuse faces", "what_changes": "the face and the current's direction", "about": "These values are gathered from the members' own records, and the series may have further members that aren't given here. A pair of members is compared in the methods that have both. The methods disagree on it if two put it in opposite orders, each by more than any stated margin, and it's otherwise too close to tell if one is within that margin. Signs are counted likewise. A percentage is null where the mean size is within the margin. Agreement between methods doesn't show that they're right.", "quantities": [{"quantity": "the resistivity at 10 nm and 295 K, in µΩ cm", "methods_and_checks": ["Plane-wave PAW DFT, on perfect crystals, each at its functional's own 0 K lattice. Each film or square line is a flawless single crystal at 295 K, with the bulk's bands, and with walls that are assumed to scatter every electron diffusely. Grain boundaries, liners, surface states and confinement are left out, so the narrowest widths only show that model's limit. It's solved in the relaxation-time approximation, in which each state takes the transport time of the nearest patch of the Fermi surface in the bulk's full Boltzmann solution for scattering by phonons. A mean is over 192 evenly spread orientations, as for long grains in series. This model passed its lab check on elemental metals' films. With diffuse faces the main method differed from 16 measured rises in resistivity of thin single-crystal films, of 6 elemental metals and nearly all from one laboratory, by 39% on average (12 too low), where our limit for passing is 50%, and gave about half of the one magnet's. It differed from 12 less certain values by a factor of 1.5 on average. An earlier study of this model missed a stricter limit on more films. Lines are unchecked. No compound has a firm check. The indices count a conventional cell whose a, b and c are 6.10, 6.10 and 6.10 Å."], "members": [{"member": "(001), with the current along [110]", "r²SCAN": 16.4, "PBEsol": 15.6, "RPBE": 17.3, "r²SCAN with spin–orbit coupling": 17.7}, {"member": "(001), with the current at right angles to [110]", "r²SCAN": 16.4, "PBEsol": 15.6, "RPBE": 17.3, "r²SCAN with spin–orbit coupling": 17.7}, {"member": "(110), with the current along [1-10]", "r²SCAN": 15.0, "PBEsol": 14.1, "RPBE": 15.4, "r²SCAN with spin–orbit coupling": 17.8}, {"member": "(110), with the current at right angles to [1-10]", "r²SCAN": 15.5, "PBEsol": 14.7, "RPBE": 16.4, "r²SCAN with spin–orbit coupling": 17.0}, {"member": "(111), with the current along [10-1]", "r²SCAN": 16.4, "PBEsol": 15.3, "RPBE": 16.6, "r²SCAN with spin–orbit coupling": 19.0}, {"member": "(111), with the current at right angles to [10-1]", "r²SCAN": 16.4, "PBEsol": 15.3, "RPBE": 16.6, "r²SCAN with spin–orbit coupling": 19.0}], "agreement": {"margin": 0.2, "all methods": {"on_each_member's_sign": {"agree": 6, "disagree": 0}, "on_each_pair's_order": {"agree": 4, "disagree": 5, "too_close_to_tell": 6}}, "PBEsol against r²SCAN": {"on_each_member's_sign": {"agree": 6, "disagree": 0}, "on_each_pair's_order": {"agree": 9, "disagree": 0, "too_close_to_tell": 6}, "mean_difference": -0.917, "mean_absolute_difference_as_percent_of_the_mean_size": 5.7, "mean_absolute_difference_in_changes_between_members_as_percent_of_their_mean_size": 25.8}, "RPBE against r²SCAN": {"on_each_member's_sign": {"agree": 6, "disagree": 0}, "on_each_pair's_order": {"agree": 7, "disagree": 0, "too_close_to_tell": 8}, "mean_difference": 0.583, "mean_absolute_difference_as_percent_of_the_mean_size": 3.6, "mean_absolute_difference_in_changes_between_members_as_percent_of_their_mean_size": 62.9}, "r²SCAN with spin–orbit coupling against r²SCAN": {"on_each_member's_sign": {"agree": 6, "disagree": 0}, "on_each_pair's_order": {"agree": 6, "disagree": 1, "too_close_to_tell": 8}, "mean_difference": 2.02, "mean_absolute_difference_as_percent_of_the_mean_size": 12.6, "mean_absolute_difference_in_changes_between_members_as_percent_of_their_mean_size": 128.9}}}]}